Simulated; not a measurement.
{"formula": "La3Co7Pd2", "space_group": "R-3m", "property": "electric field gradients and quadrupole couplings", "method": {"name": "r²SCAN", "program": "our DFT code", "known_error": "In our tests on 74 crystals, none a known magnet or with a U, 83 quadrupole couplings lay typically 10% from the measured ones, but small ones can be far off, and in four salts with nearly degenerate d orbitals Fe's Mössbauer splittings were mostly 1.6 to 3 times too large."}, "notes": ["The gradients are for atoms at rest. Vzz is the tensor's principal value of largest size. A coupling is the size of eQVzz/h, for the isotope's tabulated quadrupole moment Q (Stone, IAEA, INDC(NDS)-0833, 2021). A site's number counts its element's sites in the structure's order.", "The gradient at Pd is what is left of large parts that cancel. In our repeats of gradients over 0.3 × 10²¹ V/m² that passed our other checks, our DFT code's and VASP's sizes differed by over a quarter at 3 of 36 sites of Pd and 12 of 55 of Pt.", "The remaining notes are on the crystal's structure and ground state.", "r²SCAN puts the magnetic metals Cr, Fe and Co too low in energy beside many of their compounds, so one that has been made can seem unstable, most of all where that element is among its competing phases.", "r²SCAN can give a metal moments that are too large, or that the real one lacks, and can choose the wrong order."], "caution": "Some of these results are doubtful; see the notes after them.", "structure": {"cell": {"a": 5.062, "c": 27.008}, "sites": [["La", "3a", 0, 0, 0], ["La", "6c", 0, 0, 0.1385], ["Co", "3b", 0, 0, 0.5], ["Co", "18h", 0.1684, 0.8316, 0.2512], ["Pd", "6c", 0, 0, 0.3323]], "relaxed_in": "r²SCAN", "starting_structure": "a guess, made by putting other elements into a known structure and scaling its cell"}, "values": {"sites": {"La1": {"Vzz_1e21_V_per_m2": 8.97, "asymmetry": 0.0, "isotope": "139La", "quadrupole_coupling_size_MHz": 44.7, "highest_NQR_line_MHz": 9.58}, "La2": {"Vzz_1e21_V_per_m2": -5.79, "asymmetry": 0.0, "isotope": "139La", "quadrupole_coupling_size_MHz": 28.8, "highest_NQR_line_MHz": 6.18}, "Co1": {"Vzz_1e21_V_per_m2": -3.13, "asymmetry": 0.0, "Vzz_axis": "along c", "isotope": "59Co", "quadrupole_coupling_size_MHz": 31.8, "highest_NQR_line_MHz": 6.82}, "Co2": {"Vzz_1e21_V_per_m2": 3.05, "asymmetry": 0.11, "isotope": "59Co", "quadrupole_coupling_size_MHz": 31.0, "highest_NQR_line_MHz": 6.63}, "Pd": {"Vzz_1e21_V_per_m2": -9.72, "asymmetry": 0.0, "isotope": "105Pd", "quadrupole_coupling_size_MHz": 155, "highest_NQR_line_MHz": 46.6}}}, "ground_state": {"method": "r²SCAN", "program": "our DFT code", "energy_above_hull_meV_per_atom": 196, "magnetic_order": "ferrimagnetic", "kind_of_order_is_decided_in_this_method": false}, "notes_on_the_results": {"notes": ["By Löwdin's projections, Co1's d orbitals hold 7.76 electrons, and dxy + dx²−y² − (dxz + dyz)/2 − dz² is +0.17, with z along the axis of Vzz; Co2's d orbitals hold 7.78 electrons, and dxy + dx²−y² − (dxz + dyz)/2 − dz² is −0.07, with z along the axis of Vzz. These counts move charge from anions to cations, so they compare only between sites with like neighbours, and to about 0.03 electron. A positive imbalance makes Vzz more positive, but uneven p orbitals, which aren't counted, often outweigh it.", "At La1, La2 and Pd, a coarser mesh of k-points may change the gradient by up to a quarter, or by 0.04 × 10²¹ V/m² where it is small.", "The gradients are those of the magnetic state, whose order, uneven filling of the orbitals or slight distortion can give a site a gradient or an asymmetry that the structure's symmetry forbids. Where it makes a site's atoms differ, the largest is given. Vzz runs from −1.99 to +3.05 at Co2 and from −5.79 to −4.81 at La2. An NQR line leaves out the hyperfine field of that order, which would split it.", "The remaining notes are on the crystal's structure and ground state.", "The magnetic order is undecided, since most of the net moment is that of Co spins, alone or in chains or layers, on which the other spins' couplings largely cancel, and no order was obtained that differs only in that these alternate.", "In its magnetic order, a distortion shifts atoms by up to 0.01 Å, which is averaged out in the structure that is given."]}, "run_times": {"this_property": ["Our DFT code, r²SCAN single point with electric field gradients, 2 runs (12 atoms, spin-polarised): 58 s (500 k-points) and 2.1 min (1,323 k-points) on 16 vCPUs (AMD EPYC).", "Our DFT code, r²SCAN single point (12 atoms, 500 k-points, spin-polarised): 89 s on 16 vCPUs (AMD EPYC).", "Together these used 72 vCPU-minutes."]}}